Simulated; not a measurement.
{"formula": "Ti6Fe5Ga", "space_group": "Immm", "property": "relaxed structure and formation energy", "method": {"name": "r²SCAN", "program": "dft", "known_error": "On magnetic metals in our tests, it missed measured formation enthalpies by 0.08 eV per atom and volumes by 2% on average. Its competing phases and elements may have used any of our builds. Put on one zero, their energies agreed within 0.13 meV per atom in nine of ten, but about one magnetic run in fifty ended in another state."}, "notes": ["A learned potential took the relaxation's first steps, and DFT finished it. No distortion of lower symmetry was looked for, except any that an order of spins or orbitals brings, so the crystal may be unstable against one.", "The hull is built from a list of measured and predicted phases of these elements, in the same method. Most of those were relaxed by a learned potential and then loosely by DFT, which in a few left the potential's cell as it was.", "In our tests the cohesive energies of 22 transition metals missed by 0.4 eV per atom on average, and a compound carries its elements' errors in proportion.", "The states at the Fermi level are averaged over about 0.1 eV.", "A label such as Ti1 counts that element's sites, in the structure's order.", "The formation energy is relative to ω-Ti (lower in r²SCAN than its usual form), ferromagnetic bcc Fe and α-Ga.", "Our list of phases has no other structure of this formula, so none was compared.", "r²SCAN puts the magnetic metals Cr, Fe and Co too low in energy beside many of their compounds, so one that has been made can seem unstable, most of all where that element is among its competing phases. In our tests, the formation energies of CoSb, Co₂P, Zr₂Co, HfCo₂, FeGe, FeSi and Cr₃Si lay about 0.1 to 0.2 eV per atom above measured ones, but those of Pt's alloys with Cr or Fe (CrPt₃, FePt, FePt₃ and Fe₃Pt) lay about as far below.", "r²SCAN can give a metal moments that are too large, or that the real one lacks, and can choose the wrong order."], "values": {"formation_energy_eV_per_atom": -0.264, "energy_above_hull_meV_per_atom": 25, "cohesive_energy_eV_per_atom": 4.79, "band_gap_eV": 0.0, "states_at_fermi_level_per_eV_per_atom": 0.57, "unenhanced_sommerfeld_coefficient_mJ_per_K2_per_mol_of_atoms": 1.35, "density_g_per_cm3": 6.33, "volume_Å3_per_atom": 13.91, "magnetic_order": "ferrimagnetic", "kind_of_order_is_decided_in_this_method": true, "net_moment_μB_per_formula_unit": 2.14, "dimensions_of_bonding": 3, "is_polar": false, "nearest_neighbours_Å": {"Ti–Fe": 2.58, "Ti–Ga": 2.67}, "neighbours": {"Ti1": "6 Fe (2 at 2.58, 2 at 2.60 and 2 at 2.62 Å), 2 Ga at 2.67 Å and 6 Ti (1 at 2.89, 4 at 3.06 and 1 at 3.19 Å)", "Ti2": "7 Fe at 2.59 to 2.65 Å, 1 Ga at 2.68 Å and 6 Ti at 2.96 to 3.10 Å", "Fe1": "8 Ti (4 at 2.58 and 4 at 2.65 Å), 2 Ga at 3.04 Å and 4 Fe at 3.04 Å", "Fe2": "8 Ti (2 at 2.59, 2 at 2.60 and 4 at 2.61 Å) and 6 Fe (4 at 3.04 and 2 at 3.06 Å)", "Fe3": "8 Ti (4 at 2.62 and 4 at 2.64 Å), 2 Ga at 2.98 Å and 4 Fe (2 at 3.04 and 2 at 3.06 Å)", "Ga": "8 Ti (4 at 2.67 and 4 at 2.68 Å) and 6 Fe (4 at 2.98 and 2 at 3.04 Å)"}, "lowest_mixture_of_other_formulas": [{"formula": "TiFe", "space_group": "Pm-3m", "share_of_atoms": 0.611, "formation_energy_eV_per_atom": -0.228, "structure_is_from": "the Materials Project"}, {"formula": "Ti5Ga3", "space_group": "I4/mcm", "share_of_atoms": 0.222, "formation_energy_eV_per_atom": -0.507, "structure_is_from": "the Materials Project"}, {"formula": "TiFe2", "space_group": "Fd-3m", "share_of_atoms": 0.167, "formation_energy_eV_per_atom": -0.218, "structure_is_by_analogy": true}], "energy_above_that_mixture_meV_per_atom": 25}, "structure": {"cell": {"a": 4.279, "b": 6.073, "c": 12.851}, "sites": [["Ti", "4g", 0, 0.2376, 0], ["Ti", "8l", 0, 0.255, 0.3295], ["Fe", "2b", 0, 0.5, 0.5], ["Fe", "4i", 0, 0, 0.168], ["Fe", "4j", 0.5, 0, 0.3386], ["Ga", "2c", 0.5, 0.5, 0]], "relaxed_in": "r²SCAN", "before_relaxation": {"source": "a calculated one from the Alexandria database", "space_group": "Immm", "cell": {"a": 4.221, "b": 6.017, "c": 12.652}, "sites": [["Ti", "4g", 0, 0.2383, 0], ["Ti", "8l", 0, 0.2546, 0.3293], ["Fe", "2b", 0, 0.5, 0.5], ["Fe", "4i", 0, 0, 0.1678], ["Fe", "4j", 0.5, 0, 0.3348], ["Ga", "2c", 0.5, 0.5, 0]]}}, "notes_on_the_results": {"notes": ["The TiFe₂ in the mixture lies 7 meV per atom below a measured form, which is in space group P6_3/mmc (COD 1539904)."]}, "run_times": {"relaxation_and_ground_state": ["The learned potential PET-OMat, first guess at the structure, which DFT may not use (12 atoms): 10 s on 4 vCPUs (AMD EPYC).", "r²SCAN single point, 2 runs (12 atoms, spin-polarised): 41 s (64 k-points) and 49 s (200 k-points, light settings) on 4 vCPUs.", "r²SCAN relaxation, 2 runs (spin-polarised, 7 steps): 29 s (12 atoms, 243 k-points) and 67 s (24 atoms, 120 k-points) on 16 vCPUs.", "r²SCAN single point, 43 runs (12 atoms, light settings): from 14 s (192 k-points) to 61 s (200 k-points, spin-polarised) on 4 vCPUs, summing to 24 min.", "r²SCAN single point, 45 runs (spin-polarised): from 9 s (12 atoms, 192 k-points, light settings) to 45 s (24 atoms, 270 k-points) on 16 vCPUs, summing to 14 min.", "r²SCAN single point with band energies (12 atoms, 540 k-points, bands at 220 k-points, spin-polarised): 39 s on 16 vCPUs (AMD EPYC).", "Together these used 6.2 vCPU-hours."]}}